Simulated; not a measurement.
{"formula": "Ca5Al2P6", "space_group": "Pbam", "property": "point defect", "of": {"defect": "Ge on P's site", "site": ["P", "4h", 0.0139, 0.4121, 0.5]}, "method": {"name": "HSE06 supercell at one k-point, with the atoms held where r²SCAN left them after a search in PBEsol, and corrected for its size", "program": "VASP 6.6.1, with our DFT code for the band gap and the permittivities, and pydefect 0.10.1 for the correction"}, "notes": ["Only the nearest neighbours are listed, so longer bonds may be left out."], "structure": {"cell": {"a": 11.111, "b": 12.765, "c": 4.026}, "sites": [["Ca", "2a", 0, 0, 0], ["Ca", "4g", 0.0891, 0.2536, 0], ["Ca", "4g", 0.1782, 0.5101, 0], ["Al", "4h", 0.1707, 0.7115, 0.5], ["P", "4g", 0.1592, 0.8134, 0], ["P", "4h", 0.0139, 0.4121, 0.5], ["P", "4h", 0.1594, 0.1008, 0.5]], "relaxed_in": "r²SCAN", "starting_structure": "a calculated one from the Alexandria database"}, "values": {"host_band_gap_eV": 1.19, "stable_charges": [1, 0, -1], "transition_levels": [{"charges": "+1/0", "above_valence_band_eV": 0.15, "below_conduction_band_eV": 1.04}, {"charges": "0/-1", "above_valence_band_eV": 0.64, "below_conduction_band_eV": 0.55}]}, "ground_state": {"method": "r²SCAN", "program": "our DFT code", "energy_above_hull_meV_per_atom": 12, "magnetic_order": "none"}, "notes_on_the_results": {"notes": ["Charges from +1 to −1 were calculated, in a supercell of 78 atoms whose images lie 11.1 Å apart. There, at one mean-value k-point, away from Γ, VASP relaxed ten defect structures with PBEsol, and then, with r²SCAN, the best at each charge that the defect held. A relaxation stops, often at its first step in the second functional, once it is predicted to gain under 4 meV more in the first or 8 meV in the second, and that gain is counted. One that runs out of steps may have up to 50 meV left. The size correction (after Kumagai and Oba) uses a static permittivity of 14.8 to 16.6 by axis. Of three sites it is on the one that is lowest at a charge of −1, by 0.62 and 0.95 eV in PBEsol. Its other charges were started only there, and on another site its levels may differ.", "VASP then ran HSE06 on four of the defect's structures and on the perfect cell, with the atoms held. Those are the states that were stable in r²SCAN or might become so, and the hybrid hasn't tested any other charge. The valence-band top is the perfect cell's highest level, moved by r²SCAN's step from its k-point to the true top, and the gap of 1.2 eV is HSE06's by our DFT code.", "As the Fermi level rises through the gap, the defect's charge goes from +1 to 0, then −1. (+1/0) lies 0.15 eV above the valence-band top and 1.04 eV below the conduction-band bottom. (0/−1) lies 0.64 eV above the valence-band top and 0.55 eV below the conduction-band bottom.", "Counting from the valence-band top, the study from r²SCAN's energies, in the same gap, has (+1/0) at 0.19 eV; (0/−1) at 0.67 eV.", "At a charge of −1, it has 1 P at 2.41 Å, 1 Al at 2.61 Å and 1 Ca at 2.93 Å, where P had 1 P at 2.26 Å, 1 Al at 2.59 Å and 1 Ca at 2.97 Å. At a charge of 0, with one unpaired electron and 41% of the atoms' spin on one Ge, it has 1 P at 2.35 Å and 1 Al at 2.63 Å, where P had 1 P at 2.26 Å and 1 Al at 2.59 Å. At a charge of +1, it has 1 P at 2.31 Å and 1 Al at 2.65 Å, where P had 1 P at 2.26 Å and 1 Al at 2.59 Å.", "The remaining notes are on the crystal's structure and ground state.", "At its size, the gap in r²SCAN is typically 20 to 40% too narrow, by our tests, and can be under half the real one."], "on_the_method": {"known_error": "Only two deep acceptors' levels were checked, which were 0.06 and 0.13 eV deeper than measured."}}, "run_times": {"this_property": ["Our DFT code, r²SCAN single point (26 atoms, 20 k-points): 8 s on 4 vCPUs (AMD EPYC).", "Our DFT code, HSE06 single point with band energies (26 atoms, 32 k-points, bands at 2 k-points): 3.2 min on 32 vCPUs (AMD EPYC).", "Our DFT code, r²SCAN single point with band energies (26 atoms, 63 k-points, bands at 4 k-points): 7 s on 16 vCPUs (AMD EPYC).", "Our DFT code, r²SCAN DFPT Γ-point phonons, permittivity and Born charges with their ground state (26 atoms, 48 k-points, 144-point k-mesh for the density and further k-points of its own for the field's response): 5.3 min on 16 vCPUs (AMD EPYC).", "pydefect, finite-size charge corrections, 26 runs: 2 to 3 s each on 4 vCPUs, summing to 63 s.", "Its runs, timed or not, include those on the perfect crystal, and the semilocal search for the defect's structures."]}}